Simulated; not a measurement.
{"formula": "Cu4CrTe4", "space_group": "I-42m", "property": "plasma frequency and Fermi velocity", "method": {"name": "r²SCAN", "program": "The DFT code and BoltzTraP2 26.3.1", "known_error": "In our tests on 28 metals, its plasma frequencies missed the measured ones by 13% in the median and were mostly too high, most of all in the magnets Fe and FeSn, at 1.7 and 2.6 times the measured."}, "notes": ["BoltzTraP2 interpolated the bands from 278 irreducible k-points. The sums over the Fermi surface are at 300 K, without spin–orbit coupling. The plasma frequency is Drude's, unscreened. All electrons are taken to have one mean free path λ, which isn't calculated. Correlations that make electrons heavier are left out.", "These are the figures of the magnetic order that is given, and can change much with that order.", "The remaining notes are on the crystal's structure and ground state.", "r²SCAN can give a metal moments that are too large, or that the real one lacks, and can choose the wrong order."], "structure": {"cell": {"a": 5.91, "c": 12.052}, "sites": [["Cu", "4c", 0, 0.5, 0], ["Cu", "4e", 0, 0, 0.2324], ["Cr", "2a", 0, 0, 0], ["Te", "8i", 0.2372, 0.2372, 0.3738]], "relaxed_in": "r²SCAN", "starting_structure": "a calculated one from the Alexandria database"}, "values": {"plasma_frequency_eV": 2.52, "rms_fermi_velocity_1e5_m_per_s": 3.7, "resistivity_times_mean_free_path_1e-16_ohm_m2": 30.0, "lowest_plasma_frequency_eV": 2.22, "highest_plasma_frequency_eV": 2.66, "resistivity_times_mean_free_path_along_best_axis_1e-16_ohm_m2": 27.0, "resistivity_times_mean_free_path_along_worst_axis_1e-16_ohm_m2": 38.8, "spin_polarisation_of_current_percent": 23}, "ground_state": {"method": "r²SCAN", "program": "dft", "energy_above_hull_meV_per_atom": 85, "magnetic_order": "ferromagnetic"}, "notes_on_the_results": {"notes": ["The plasma frequency is 2.66 eV in the ab plane and 2.22 along c, with a root mean square of 2.52.", "The resistivity times λ is 27.0 × 10⁻¹⁶ Ω m² in the ab plane and 38.8 along c, with a harmonic mean of 30.0.", "The mean plasma frequency is 1.98 eV for the majority spin and 1.57 eV for the minority spin, which add in squares. In these sums the two spins have 0.28 and 0.14 states per eV and atom, with root-mean-square velocities of 3.56 and 3.97 × 10⁵ m/s. With one relaxation time, the current's spin polarisation is 23%, in favour of the majority spin."]}, "run_times": {"this_property": ["r²SCAN single point with band energies, 5 runs (9 atoms, 576 k-points, spin-polarised): from 22 s (bands at 46 k-points) to 64 s (bands at 320 k-points) on 16 vCPUs (AMD EPYC), summing to 3.9 min.", "BoltzTraP2, band interpolation and Boltzmann transport, 3 runs (9 atoms): from 5 s (10 bands, 46 irreducible k-points) to 6 s (9 bands, 100 irreducible k-points) on 4 vCPUs (AMD EPYC), summing to 16 s.", "Together these used 64 vCPU-minutes."]}}